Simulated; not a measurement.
{"formula": "CsPbBr3", "space_group": "Pnma", "property": "spin–orbit splittings at the band edges", "method": {"name": "r²SCAN with spin–orbit coupling", "program": "dft", "known_error": "In our tests on 11 semiconductors with no atom heavier than tellurium, r²SCAN's split-off energies were typically 5% under the measured ones (in Carrier and Wei, arXiv:cond-mat/0403409), while its gaps are usually too narrow, and its spin splittings have had only one test against measurement (Sakano et al., arXiv:1205.3005)."}, "notes": ["The bands, and so the gap, were made self-consistent with spin–orbit coupling, with no atom moved.", "The crystal has an inversion, which with time reversal keeps every level twofold, so no band's spins are split.", "Coordinates of k are in the reciprocal axes of the conventional cell.", "The remaining notes are on the crystal's structure and ground state.", "Without spin–orbit coupling, the gap in r²SCAN+rVV10 of a halide of Tl or Pb is typically about 10% too narrow.", "With spin–orbit coupling a gap in r²SCAN+rVV10 is usually too narrow, so it needn't be nearer the real one than the gap without."], "values": {"r²SCAN_gap_without_the_coupling_eV": 3.28, "r²SCAN_gap_with_the_coupling_eV": 2.76, "valence_top_at": "near k = (0, 0.35, 0)", "conduction_bottom_at": "near k = (0.33, 0, 0)", "valence_spin_splitting_meV": 0, "valence_spin_splitting_coefficient_α_eV_Å": 0, "conduction_spin_splitting_meV": 0, "conduction_spin_splitting_coefficient_α_eV_Å": 0}, "structure": {"cell": {"a": 9.678, "b": 4.562, "c": 16.691}, "sites": [["Cs", "4c", 0.088, 0.25, 0.171], ["Pb", "4c", 0.3379, 0.25, 0.9375], ["Br", "4c", 0.1969, 0.25, 0.7873], ["Br", "4c", 0.3373, 0.25, 0.5011], ["Br", "4c", 0.4684, 0.25, 0.1151]], "relaxed_in": "r²SCAN+rVV10", "starting_structure": "a calculated one from the Materials Project"}, "ground_state": {"method": "r²SCAN+rVV10", "program": "dft", "energy_above_hull_meV_per_atom": 0, "magnetic_order": "none"}, "notes_on_the_results": {"notes": ["Without the coupling, neither edge is a threefold level that lies clear of the other bands, so no split-off energy is given.", "The remaining notes are on the crystal's structure and ground state.", "Another structure of this formula, a measured one (COD 4510745) in space group Pnma too but with its atoms arranged differently, lies 14 meV per atom above the crystal."]}, "run_times": {"this_property": ["r²SCAN single point (20 atoms, 16 k-points): 17 s on 4 vCPUs (AMD EPYC).", "r²SCAN single point (20 atoms, 60 k-points): 11 s on 16 vCPUs (AMD EPYC).", "r²SCAN single point with band energies, 4 runs (20 atoms, 16 k-points): from 10 s (bands at 16 k-points) to 13 s (bands at 32 k-points) on 16 vCPUs (AMD EPYC), summing to 48 s.", "r²SCAN+SOC single point with band energies (20 atoms, 16 k-points, with a search for the band edges over many further k-points): 25 s on 16 vCPUs (AMD EPYC).", "Together these used 24 vCPU-minutes."]}}